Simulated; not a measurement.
{"formula": "Ba5Nb4O15", "space_group": "P-3m1", "property": "barrier to an ion's migration", "of": {"ion": "O", "charge": -2, "mechanism": "vacancy", "path": "the easiest"}, "method": {"name": "r²SCAN in a supercell, on paths from nudged elastic bands in the learned potential PET-MAD", "program": "The DFT code, with UPET 0.3.1 and ASE 3.30 for the paths", "known_error": "For doubly charged ions in crystals without moments we have compared only four barriers with measurements, which plain r²SCAN missed by 0.1 to 0.3 eV, three of them too low."}, "notes": ["The barrier is the least energy, above the lowest form of one isolated vacancy, at which the hops that were found join into an endless path. The energy to make the vacancy, its binding to other defects, and zero-point motion are left out.", "The supercell has 72 atoms and repeats every 10.1 Å, with the crystal's lattice held. The vacancy is made by removing O²⁻, against a uniform background charge, so no polaron goes with it.", "The potential's own values come from structures that the learned potential PET-MAD relaxed and DFT didn't. The potential was trained on r²SCAN, and has no notion of charge.", "An element's sites are numbered in the order in which the structure lists them.", "Fixed settings of the search for hops, unless a run says otherwise: BFGS relaxes the defect's forms to 0.015 eV/Å or for 150 steps, whichever comes first. A band starts with 5 to 9 images between its ends, and has springs of 1 eV/Å² and the improved tangent. FIRE moves it to 0.3 eV/Å or for 25 steps, and then, with its top image climbing and looser limits for the others, to 0.04 eV/Å or for 80 steps. A band that passes a resting place is split there. A top image that hasn't settled is then moved on its own, by BFGS. A hop is given up if its ends relax to other places, if over 0.12 eV/Å is left on its top image, or if an atom jumps over 2.2 Å between images. In a larger cell BFGS relaxes each form and saddle to 0.01 eV/Å or for 110 steps, with a saddle kept from moving along its band. Any band still running 120 minutes into the search is stopped, and so is any relaxation at 180 minutes.", "Fixed settings of DFT's correction of a hop: it takes up to 10 quasi-Newton steps, which start from the potential's force constants and move no atom over 0.2 Å. They end once the next is predicted to change the energy by under 0.02 eV, or 0.06 after the last that is allowed, and that change is added. A saddle whose first forces reach 0.15 eV/Å (rms) is also tested by a step off it, if any step is left.", "The remaining notes are on the crystal's structure and ground state.", "In a wide-gap oxide of Ti, V, Nb, Ta, Mo or W, the gap in r²SCAN is typically 0 to 15% below the measured edge of absorption, by our tests."], "caution": "Some of these results are doubtful; see the notes after them.", "structure": {"cell": {"a": 5.812, "c": 11.82}, "sites": [["Ba", "1a", 0, 0, 0], ["Ba", "2d", "1/3", "2/3", 0.2084], ["Ba", "2d", "1/3", "2/3", 0.5708], ["Nb", "2c", 0, 0, 0.3169], ["Nb", "2d", "1/3", "2/3", 0.8949], ["O", "3e", 0.5, 0, 0], ["O", "6i", 0.1634, 0.8366, 0.387], ["O", "6i", 0.1697, 0.8303, 0.8082]], "relaxed_in": "r²SCAN", "starting_structure": "a measured one from the Crystallography Open Database"}, "values": {"barrier_eV": 1.03, "path_crosses_the_crystal": "in the ab plane", "hops_calculated_in_DFT": [{"between": "O3 and O3", "length_Å": 2.85, "direction": "along a", "saddle_above_the_lowest_form_eV": 1.03}], "neighbours_of_the_moving_ion": {"at_the_limiting_saddle": "1 Nb at 1.83 Å and 2 Ba at 2.60 to 2.63 Å", "nearest_other_atom_there": "O at 2.69 Å", "nearest_Nb_there_had_they_not_moved": "1.56 Å", "nearest_Nb_when_it_is_on_its_lattice_site": "2 at 1.94 to 2.26 Å"}, "by_the_learned_potential_alone": {"barrier_without_size_correction_eV": 1.07, "energies_along_the_limiting_hop_without_size_correction_eV": [0.58, 0.72, 0.96, 1.07, 0.96, 0.73, 0.6], "limiting_hop_bows_by_Å": 0.3}}, "ground_state": {"method": "r²SCAN", "program": "dft", "energy_above_hull_meV_per_atom": 0, "magnetic_order": "none"}, "notes_on_the_results": {"notes": ["As the potential relaxes it in this supercell, without DFT, the vacancy is lowest at O2. It is 0.58 eV higher at O3 and 0.77 eV higher at O1.", "The path also needs 1 other kind of hop, with a lower saddle, which this calculation left to the potential.", "The barrier isn't corrected for the strain between the defect and its periodic copies, which is often worth 0.1 eV. The potential's correction, from a cell of 216 atoms (15.5 Å), wasn't applied, since its energies, on structures that it relaxed and DFT didn't, shift there against each other by up to 0.13 eV, which for an anion's vacancy may come from a change of its charge in the potential, and not from strain. By a sum over point charges, the charge's interaction with its copies makes the barrier too high by about 0.7 eV divided by the static permittivity, which wasn't calculated.", "On the potential's vacancy and saddle, r²SCAN found forces of 0.43 eV/Å (rms). Relaxing them in r²SCAN moved atoms by up to 0.05 Å. That took 2 steps for the vacancy and 2 steps for the saddle.", "No barrier is given for all three directions, since the search in the learned potential failed to reach the saddle of a hop that may decide the barrier, and a second search, in PET-OMat, gave no sound path either.", "In the supercell the potential has 1.07 eV for the saddle that limits its own easiest path, and on the same structures, with no atom moved, a second potential, PET-OMat, has 1.07 eV.", "The search follows a limited number of forms and hops, and can miss a lower path. Of 14 candidate hops, 8 were followed to a saddle."]}, "run_times": {"this_property": ["The learned potential PET-MAD, relaxations and nudged elastic bands for a vacancy's hops (71 atoms, at least 8 paths, minima and saddles relaxed again with 215 atoms): 12 min on 16 vCPUs (AMD EPYC).", "The learned potential PET-MAD, finite-difference Hessian to precondition DFT's steps, 2 runs (71 atoms): 73 to 74 s each on 4 vCPUs (AMD EPYC).", "r²SCAN single point, 7 runs (71 atoms, 1 k-point, charged cell): 15 to 20 s each on 4 vCPUs (AMD EPYC), summing to 2.0 min.", "Together these used 3.4 vCPU-hours."]}}